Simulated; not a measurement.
{"formula": "SnO2", "space_group": "P4_2/mnm", "property": "the formation energy and the cohesive energy", "method": {"name": "the RPA on formation and cohesion, starting from the crystal as relaxed in r²SCAN", "program": "VASP 6.6.1", "as_run": ["VASP calculated the energy by the RPA, with exact exchange, on r²SCAN's orbitals, for the structure that r²SCAN relaxed, and moved no atom."], "by_quantity": ["formation energy: RPA; from white Sn", "cohesive energy: RPA"], "in_general": "Exact exchange plus correlation in the random-phase approximation (RPA), on r²SCAN's orbitals, for the relaxed crystal, its elements and most free atoms, without vibrations. It takes metals and magnets. In our tests it missed 41 measured formation enthalpies by 0.05 eV per atom on average, and r²SCAN by 0.07. Twelve light insulators' cohesive energies were 0.1 to 0.4 eV per atom below the measurements in Goldzak et al. (2022). VASP gives the exchange and correlation energies. In a second check, our DFT code repeats them for the crystal and most elements, but no free atom. Our own scripts combine and extrapolate runs with several cutoffs, k-meshes, boxes and frozen cores.", "caveats": ["In our tests the RPA bound most nonmagnetic oxides and fluorides too weakly, usually by under 0.1 eV per atom, and at worst by about 0.2.", "The error is judged from the changes with the k-mesh and from tests against a second program. The cohesive energy's error also has an allowance for the free atoms, which is largest, and partly a guess, for an open d shell. Both errors leave out the RPA's own error.", "The RPA's orbitals, r²SCAN's and not PBEsol's, were chosen here partly because they matched measured energies and volumes slightly better, in tests that may have included this crystal."]}, "notes": ["VASP calculated the energy by the RPA, with exact exchange, on r²SCAN's orbitals, for the structure that r²SCAN relaxed, and moved no atom.", "The error is judged from the changes with the k-mesh and from tests against a second program. The cohesive energy's error also has an allowance for the free atoms, which is largest, and partly a guess, for an open d shell. Both errors leave out the RPA's own error. Between two forms of one formula the elements cancel, which usually leaves an error of 0.01 to 0.025 eV per atom. The calculations went as far as 63 k-points for SnO₂."], "structure": {"cell": {"a": 4.76, "c": 3.201}, "sites": [["Sn", "2a", 0, 0, 0], ["O", "4f", 0.3059, 0.3059, 0]], "relaxed_in": "r²SCAN", "starting_structure": "a measured one from the Crystallography Open Database"}, "values": {"formation_energy_by_the_RPA_in_eV_per_atom": "-1.95 (from white Sn)", "cohesive_energy_by_the_RPA_in_eV_per_atom": 4.68}, "notes_on_the_results": {"notes": ["Formation energy by the RPA: −1.95 ± 0.03 eV per atom, from white Sn (space group I4_1/amd) and O₂ molecules, whose energies were found beforehand. Solid Sn is as r²SCAN+rVV10 relaxed it.", "r²SCAN itself gives a formation energy of −1.869 eV per atom, from grey Sn (space group Fd-3m). From the RPA's forms of the elements it would give about −1.91. In our tests the RPA bound most nonmagnetic oxides and fluorides too weakly, usually by under 0.1 eV per atom, and at worst by about 0.2.", "Cohesive energy by the RPA: 4.68 ± 0.05 eV per atom, from free atoms, without zero-point motion. For comparison, it gives 3.28 for white Sn and 2.46 for O₂ molecules, in eV per atom.", "r²SCAN itself gives a cohesive energy of 4.85 eV per atom. On the same structure as the RPA, exact exchange alone gives 2.5 eV per atom. All of these leave out spin–orbit coupling, which lowers a free atom of Sn, whose shell is open. That alone would make a measured cohesive energy lower, by up to about 0.10 eV per atom."], "on_the_method": {"uncertainty_of_the_calculation": {"formation energy": "0.03 eV per atom", "cohesive energy": "0.05 eV per atom"}}}, "run_times": {"this_calculation": ["Choice of k-meshes: 1 s on 4 vCPUs (AMD EPYC).", "VASP, r²SCAN ground state, 4 runs (6 atoms): from 19 s (36 k-points) to 83 s (432 k-points) on 16 vCPUs (AMD EPYC), summing to 2.5 min.", "VASP, RPA@r²SCAN total energy with its ground state (6 atoms, 12 k-points, 540 eV cutoff, all bands, 360 eV response cutoff): 13 min on 16 vCPUs (AMD EPYC).", "VASP, EXX@r²SCAN energy with its ground state, 2 runs (6 atoms, 12 k-points): 26 to 27 s each on 16 vCPUs (AMD EPYC).", "VASP, RPA@r²SCAN total energy at reduced cutoffs with its ground state, 3 runs (6 atoms, 400 eV cutoff, bands to 220 eV, 150 eV response cutoff): from 77 s (12 k-points) to 4.0 min (63 k-points) on 16 vCPUs (AMD EPYC), summing to 7.8 min.", "Together these used 6.4 vCPU-hours."]}}